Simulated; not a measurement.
{"formula": "BaPb2BrF5", "space_group": "P4/nmm", "property": "refractive index and optical absorption", "method": {"name": "r²SCAN by independent particles, moved to HSE06's gap, without excitons, local fields, phonons or spin–orbit coupling", "program": "dft", "known_error": "In our tests on 54 crystals with direct gaps over 1.2 eV, it missed the refractive index measured below the gap by 3% on average, while Abbe numbers were about a quarter too high, and absorption near the edge was often only half the measured."}, "notes": ["If p, d or f levels of Pb form a band edge, spin–orbit coupling mixes them, which can shrink the spread between polarisations.", "The onsets share the error of HSE06's gap. In our tests on ten halides of Tl or Pb, HSE06 without spin–orbit coupling missed the measured gap by 0.3 eV on average, either way.", "In our tests on five halides of Tl or Pb, HSE06's gap with the coupling was 0.4 to 1.0 eV narrower than the measured one.", "The remaining notes are on the crystal's structure and ground state.", "Without spin–orbit coupling, the gap in r²SCAN of a halide of Tl or Pb is typically about 10% too narrow.", "With spin–orbit coupling a gap in r²SCAN is usually too narrow, so it needn't be nearer the real one than the gap without."], "caution": "Some of these results are doubtful; see the notes after them.", "values": {"refractive_index_at_long_wavelengths": 1.89, "electronic_permittivity": 3.57, "refractive_index_at_589_nm": 1.94, "refractive_index_at_589_nm_by_polarisation": {"across c": 1.95, "along c": 1.91}, "birefringence_at_long_wavelengths": 0.036, "birefringence_at_589_nm": 0.044, "abbe_number": 26, "onset_of_direct_absorption_at_1_per_μm_eV": 4.63, "onset_above_band_gap_eV": 0.3, "onset_of_direct_absorption_at_10_per_μm_eV": 4.99, "direct_absorption_at_589_nm_per_μm": 0, "efficiency_of_an_ideal_solar_cell_0.5_μm_thick_by_direct_absorption_percent": 0.0}, "structure": {"origin_choice": 2, "cell": {"a": 5.954, "c": 9.731}, "sites": [["Ba", "2a", 0.75, 0.25, 0], ["Pb", "2c", 0.25, 0.25, 0.2752], ["Pb", "2c", 0.25, 0.25, 0.6795], ["Br", "2b", 0.75, 0.25, 0.5], ["F", "2c", 0.25, 0.25, 0.0387], ["F", "8j", 0.0156, 0.0156, 0.8137]], "relaxed_in": "r²SCAN", "starting_structure": "a calculated one from the Materials Project"}, "ground_state": {"method": "r²SCAN", "program": "dft", "energy_above_hull_meV_per_atom": 0, "magnetic_order": "none"}, "notes_on_the_results": {"notes": ["Every transition is moved up by 0.54 eV, which makes the least direct gap 4.49 eV, as in HSE06. The band gap in HSE06 is 4.33 eV, and without phonons nothing is absorbed between the two.", "The transition across r²SCAN's least direct gap, at Γ, is allowed: its Kane energy 2|p|²/m is 1.22 eV, as a mean over polarisations (0.00 across c and 3.7 along c).", "Some polarisation reaches 1 per μm at 4.51 eV, and at 4.87 eV all of them do, a spread of 0.37 eV. By axis, it is first reached at 4.87 eV across c and 4.51 eV along c.", "Up to 11 eV, the mean ε₂, smoothed, has peaks of 3.9 at 5.6 eV, 6.3 at 6.9 eV and 2.6 at 9.9 eV.", "Spin–orbit coupling, which is left out, narrows the least direct gap by 0.34 eV, and may move the onsets by as much."]}, "run_times": {"this_property": ["HSE06 single point with band energies (18 atoms, 18 k-points, bands at 4 k-points): 25 s on 16 vCPUs (AMD EPYC).", "r²SCAN single point with independent-particle optics, 2 runs (18 atoms, 75 k-points): 19 s (1 k-point for the optics, 46 empty bands) and 7.6 min (78 empty bands) on 4 vCPUs (AMD EPYC).", "Together these used 38 vCPU-minutes."]}}